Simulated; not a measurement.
{"material": "amorphous SiO₂/largely crystalline HfO₂ with an oxide layer of 50% B and 50% Lu", "family": "dipole layers between amorphous silica and largely crystalline hafnia", "design": {"dopant": "B", "codopant": "Lu", "share": 50}, "added_cations_1e14_per_cm2": {"B": 3.63, "Lu": 3.63}, "method": "Learned potentials made this structure. NEP89 quenched the two films, and PET-MAD relaxed them, and then, with every mass set to 25 u, melted the middle of the stack at 5000 K, held it at 3200 K for 4.5 ps, cooled it to 1400 K in 9 ps and then to 100 K, and relaxed it. r²SCAN at 500 eV (PAW, Γ point, dipole correction) then relaxed it for up to 12 steps, towards 0.12 eV/Å. Atoms tagged 0 stayed where the potentials put them, and those tagged 2 moved as one body. The undoped stacks' and crystalline oxides' values were calculated beforehand in the DFT code, with the same PAW files. A threshold shift is the vacuum step of a blank, which is the same stack with a layer of HfO₂, less this stack's.", "check_against_measurements": "This method missed its check: for six elements, differences between mean shifts were 0.32 V off, where 0.25 was allowed and predicting no change gives 0.44. That supports a large change's direction, and not its size. The other quantities are unchecked. No measured shift was compared for B. No measured shift was compared for Lu.", "limits": "There is no silicon channel, gate metal or fixed charge, and the layer was put at the interface by hand. The potentials have no explicit long-range electrostatics. PET-MAD's energies favour large dipoles more than r²SCAN's do, so it probably exaggerates differences between layers. The slab's free faces can set its gap. The melt's height is fixed by an assumed volume for each oxide, which the added thickness mostly repeats.", "note": "This is one small glass. Its step scatters from glass to glass by 0.6 to 1.2 V, depending on the layer, so only the mean of many is a prediction. A state's shares are as the DFT code divides it among the atoms, and another division would give other shares.", "zero_of_the_shifts": "The blank only adds HfO₂ to HfO₂, which should shift nothing, yet its vacuum step lies 0.26 ± 0.05 V from that of the stack with no layer, for an unknown cause. So the zero of these shifts is unsure by about that much, and those from the blank were mostly more negative than the measured ones. This layer's mean shift is negative from the blank and positive from the stack with no layer, so the calculation doesn't show which way it moves a threshold.", "threshold_shift_of_all_cells_V": {"mean": -0.141, "standard_error": 0.079, "cells": 125, "mean_from_the_stack_with_no_layer": 0.133}, "r2SCAN": {"vacuum_step_hafnia_less_silica_eV": -1.165, "slab_gap_eV": 4.347, "highest_filled_state_shares": {"Si": 0.0, "O": 0.94, "Hf": 0.05, "B": 0.0, "Lu": 0.0}, "lowest_empty_state_shares": {"Si": 0.0, "O": 0.39, "Hf": 0.61, "B": 0.0, "Lu": 0.0}, "threshold_shift_V": -0.228, "largest_force_left_eV_per_angstrom": 0.112, "dopants": {"B": {"effective_coordination_number": 2.95, "oxygen_bond_angstrom": 1.377, "share_of_its_oxygens_on_Si": 0.25, "share_of_its_oxygens_on_Hf": 0.58}, "Lu": {"effective_coordination_number": 4.92, "oxygen_bond_angstrom": 2.204, "share_of_its_oxygens_on_Si": 0.18, "share_of_its_oxygens_on_Hf": 0.71}}, "Si_O_Si_bridges": 45, "oxygens_on_one_Si": 6, "O_O_bonds": 0}, "structure_from_the_learned_potentials": {"cell_angstrom": [10.5, 10.5, 29.0], "elements": "Si O O O O O O O O O Si Si O Si O O O O O Si O O Si Si Si O O Si O O O O O Si Si Si Si O O O Si O Si O O Si O Si O O O O O O O Si Si O O Si O Si Si O O Si O O O O O Si Hf Hf O Hf Hf O O O Hf O Hf O O O O O O O O O O O Hf Hf O O O O O O O O O O O Hf O O O Hf O Hf Hf O Hf O O Hf O Hf Hf O O Hf O O Hf O O Hf Hf O Hf O O O Hf O Hf O O Hf O B Lu O Lu B O O B O O Lu O B O O O O Lu O", "tags": "01001000000011111010000110011010001111010101011010101011001001100001111011121212221222222221112211222112122112121211121212221112211121211112122111111111111111111111", "positions_angstrom": [[1.001, 0.464, 6.309], [0.62, 9.112, 9.902], [0.733, 9.462, 5.683], [10.414, 1.648, 5.968], [2.762, 8.348, 11.186], [9.079, 9.995, 8.646], [3.467, 5.588, 7.522], [7.79, 6.24, 5.321], [2.524, 7.428, 5.696], [0.857, 7.606, 7.634], [3.625, 1.691, 6.773], [9.263, 5.832, 5.904], [7.995, 3.608, 17.53], [3.972, 9.344, 11.648], [5.69, 1.872, 12.515], [10.206, 2.799, 12.226], [7.205, 6.633, 11.684], [1.061, 4.887, 7.871], [0.998, 9.888, 12.374], [0.24, 6.236, 8.264], [2.949, 3.075, 7.26], [9.174, 3.035, 8.001], [0.988, 7.881, 6.032], [7.807, 5.189, 11.254], [2.717, 4.076, 11.302], [4.939, 6.402, 5.373], [7.831, 2.153, 5.943], [0.971, 2.856, 13.288], [0.091, 6.308, 9.834], [4.55, 7.909, 7.453], [5.206, 2.279, 10.033], [6.599, 3.22, 8.001], [0.977, 0.293, 7.915], [2.572, 4.368, 8.134], [9.338, 1.797, 11.27], [0.039, 10.421, 9.167], [0.217, 5.974, 11.399], [7.415, 8.999, 10.496], [10.41, 6.859, 5.311], [5.302, 8.501, 12.056], [3.802, 6.824, 6.488], [8.198, 2.409, 10.262], [9.294, 2.764, 6.377], [7.886, 4.874, 9.652], [5.089, 1.95, 6.105], [6.392, 7.853, 11.034], [2.689, 3.971, 9.687], [7.906, 3.385, 8.978], [2.235, 2.86, 12.245], [3.947, 0.714, 8.006], [8.576, 0.828, 12.318], [9.305, 6.053, 7.528], [10.418, 1.088, 10.273], [6.349, 5.993, 7.483], [1.638, 5.249, 11.675], [5.503, 3.068, 11.476], [7.565, 9.588, 8.977], [6.233, 4.165, 5.546], [0.36, 7.456, 12.052], [6.339, 5.727, 5.876], [6.504, 0.295, 8.751], [5.016, 0.812, 9.292], [1.17, 8.648, 11.31], [2.498, 0.951, 5.861], [7.126, 8.416, 7.958], [6.422, 2.822, 6.414], [9.533, 4.225, 5.652], [9.336, 5.256, 11.85], [5.586, 7.24, 9.763], [4.301, 4.172, 11.65], [4.381, 10.331, 10.438], [5.906, 7.376, 8.188], [2.07, 7.815, 19.538], [8.51, 3.11, 19.515], [6.722, 6.881, 19.412], [8.829, 6.986, 23.26], [5.362, 8.3, 19.493], [1.825, 8.24, 21.676], [3.502, 9.247, 20.103], [1.828, 0.265, 21.87], [3.578, 9.652, 22.159], [5.327, 8.24, 21.678], [6.247, 4.565, 16.646], [0.081, 5.836, 23.683], [3.577, 3.029, 23.63], [8.828, 5.513, 21.874], [0.078, 8.276, 23.632], [5.326, 2.99, 21.674], [7.074, 3.028, 23.63], [7.077, 8.278, 23.635], [3.579, 0.589, 23.684], [1.084, 1.528, 14.184], [5.256, 6.169, 16.18], [1.414, 5.598, 16.251], [3.578, 4.401, 22.159], [0.078, 9.651, 22.162], [7.398, 0.891, 16.688], [9.367, 1.416, 18.556], [0.078, 3.028, 23.628], [7.077, 0.589, 23.689], [1.828, 2.991, 21.674], [7.155, 9.369, 20.122], [10.101, 0.327, 16.195], [3.578, 5.838, 23.686], [0.957, 4.152, 14.304], [8.827, 8.24, 21.678], [5.33, 0.265, 21.87], [9.108, 2.132, 16.532], [0.112, 7.076, 19.642], [5.327, 5.515, 21.871], [3.866, 7.307, 18.555], [7.077, 9.651, 22.164], [3.934, 1.444, 19.665], [1.829, 6.985, 23.258], [5.273, 2.926, 19.609], [10.5, 3.785, 16.518], [7.548, 0.122, 18.532], [8.827, 0.264, 21.875], [3.95, 9.093, 15.891], [5.328, 1.736, 23.258], [6.951, 4.197, 20.08], [8.828, 1.736, 23.259], [5.327, 6.986, 23.26], [7.076, 5.839, 23.684], [5.067, 3.735, 17.826], [7.067, 1.347, 13.86], [8.951, 6.291, 17.88], [0.078, 0.588, 23.684], [1.829, 1.738, 23.257], [0.729, 9.997, 19.796], [1.525, 8.298, 17.625], [0.306, 9.851, 17.829], [7.076, 4.402, 22.159], [6.901, 1.681, 19.584], [0.079, 4.402, 22.158], [8.767, 2.118, 14.589], [1.527, 9.571, 14.597], [1.926, 3.268, 18.841], [8.592, 7.539, 19.458], [1.83, 5.516, 21.867], [2.059, 1.371, 19.564], [3.574, 8.279, 23.629], [8.827, 2.99, 21.675], [0.146, 5.387, 18.145], [6.819, 4.03, 11.805], [4.886, 2.279, 15.298], [2.829, 0.511, 15.699], [5.985, 3.156, 15.183], [3.361, 7.153, 16.531], [2.57, 4.392, 19.271], [3.321, 10.015, 13.016], [8.937, 9.1, 18.21], [0.849, 4.499, 15.644], [1.92, 0.684, 17.684], [2.052, 5.636, 18.99], [6.003, 9.62, 15.82], [5.241, 0.931, 15.01], [1.989, 9.824, 13.375], [7.554, 10.001, 14.322], [5.96, 9.463, 17.917], [10.125, 4.264, 19.763], [3.63, 2.511, 15.615], [9.924, 0.103, 14.079], [3.694, 4.31, 20.061]]}, "structure_after_r2SCAN": {"cell_angstrom": [10.5, 10.5, 29.0], "elements": "Si O O O O O O O O O Si Si O Si O O O O O Si O O Si Si Si O O Si O O O O O Si Si Si Si O O O Si O Si O O Si O Si O O O O O O O Si Si O O Si O Si Si O O Si O O O O O Si Hf Hf O Hf Hf O O O Hf O Hf O O O O O O O O O O O Hf Hf O O O O O O O O O O O Hf O O O Hf O Hf Hf O Hf O O Hf O Hf Hf O O Hf O O Hf O O Hf Hf O Hf O O O Hf O Hf O O Hf O B Lu O Lu B O O B O O Lu O B O O O O Lu O", "tags": "01001000000011111010000110011010001111010101011010101011001001100001111011121212221222222221112211222112122112121211121212221112211121211112122111111111111111111111", "positions_angstrom": [[1.001, 0.464, 6.309], [0.626, 9.071, 9.89], [0.733, 9.462, 5.683], [10.414, 1.648, 5.968], [2.806, 8.282, 11.147], [9.079, 9.995, 8.646], [3.467, 5.588, 7.522], [7.79, 6.24, 5.321], [2.524, 7.428, 5.696], [0.857, 7.606, 7.634], [3.625, 1.691, 6.773], [9.263, 5.832, 5.904], [8.14, 2.933, 17.582], [4.0, 9.306, 11.602], [5.771, 1.744, 12.515], [10.044, 2.785, 12.194], [7.193, 6.6, 11.7], [1.061, 4.887, 7.871], [1.049, 9.808, 12.331], [0.24, 6.236, 8.264], [2.949, 3.075, 7.26], [9.174, 3.035, 8.001], [0.988, 7.881, 6.032], [7.786, 5.149, 11.274], [2.67, 3.96, 11.307], [4.939, 6.402, 5.373], [7.831, 2.153, 5.943], [0.849, 2.642, 13.19], [0.099, 6.273, 9.838], [4.55, 7.909, 7.453], [5.183, 2.238, 10.056], [6.599, 3.22, 8.001], [0.977, 0.293, 7.915], [2.572, 4.368, 8.134], [9.286, 1.718, 11.232], [0.048, 10.394, 9.169], [0.214, 5.914, 11.403], [7.424, 8.972, 10.487], [10.41, 6.859, 5.311], [5.32, 8.47, 12.057], [3.802, 6.824, 6.488], [8.153, 2.355, 10.232], [9.294, 2.764, 6.377], [7.895, 4.857, 9.67], [5.089, 1.95, 6.105], [6.407, 7.825, 11.032], [2.725, 3.985, 9.686], [7.906, 3.385, 8.978], [2.083, 2.691, 12.105], [3.947, 0.714, 8.006], [8.591, 0.652, 12.232], [9.305, 6.053, 7.528], [10.425, 1.071, 10.258], [6.349, 5.993, 7.483], [1.61, 5.152, 11.701], [5.49, 2.968, 11.527], [7.565, 9.588, 8.977], [6.233, 4.165, 5.546], [0.398, 7.401, 12.039], [6.339, 5.727, 5.876], [6.504, 0.295, 8.751], [5.017, 0.793, 9.283], [1.216, 8.576, 11.276], [2.498, 0.951, 5.861], [7.126, 8.416, 7.958], [6.422, 2.822, 6.414], [9.533, 4.225, 5.652], [9.316, 5.246, 11.867], [5.599, 7.216, 9.761], [4.23, 3.997, 11.766], [4.415, 10.247, 10.371], [5.906, 7.376, 8.188], [2.21, 7.221, 19.534], [8.659, 2.426, 19.56], [6.866, 6.219, 19.399], [8.986, 6.287, 23.296], [5.518, 7.642, 19.499], [1.983, 7.541, 21.712], [3.667, 8.588, 20.139], [1.986, -0.434, 21.906], [3.735, 8.953, 22.195], [5.485, 7.541, 21.714], [6.408, 3.881, 16.701], [0.238, 5.137, 23.72], [3.735, 2.33, 23.667], [8.986, 4.814, 21.91], [0.235, 7.577, 23.668], [5.484, 2.29, 21.71], [7.231, 2.329, 23.666], [7.235, 7.579, 23.671], [3.737, -0.11, 23.72], [0.881, 1.263, 13.965], [5.43, 5.48, 16.233], [1.552, 5.03, 16.343], [3.736, 3.702, 22.195], [0.235, 8.952, 22.198], [7.554, 0.214, 16.727], [9.536, 0.744, 18.577], [0.236, 2.328, 23.665], [7.234, -0.11, 23.725], [1.986, 2.292, 21.71], [7.318, 8.685, 20.146], [10.24, -0.25, 16.163], [3.736, 5.139, 23.723], [0.952, 3.853, 14.298], [8.984, 7.541, 21.714], [5.487, -0.435, 21.906], [9.273, 1.53, 16.553], [0.269, 6.421, 19.655], [5.484, 4.816, 21.907], [4.009, 6.688, 18.555], [7.235, 8.952, 22.2], [4.058, 0.794, 19.758], [1.987, 6.286, 23.294], [5.427, 2.252, 19.65], [10.627, 3.206, 16.515], [7.706, -0.55, 18.563], [8.984, -0.435, 21.911], [4.224, 8.388, 15.859], [5.486, 1.037, 23.294], [7.105, 3.511, 20.12], [8.985, 1.037, 23.295], [5.485, 6.287, 23.296], [7.234, 5.14, 23.72], [5.224, 3.006, 17.844], [7.12, 0.94, 13.775], [9.103, 5.61, 17.933], [0.236, -0.111, 23.721], [1.986, 1.038, 23.294], [0.863, 9.322, 19.836], [1.676, 7.745, 17.619], [0.428, 9.283, 17.852], [7.234, 3.702, 22.195], [7.05, 1.002, 19.614], [0.236, 3.702, 22.195], [8.744, 1.648, 14.667], [1.717, 9.399, 14.518], [2.07, 2.644, 18.902], [8.74, 6.88, 19.472], [1.988, 4.816, 21.904], [2.191, 0.747, 19.668], [3.731, 7.58, 23.666], [8.984, 2.291, 21.712], [0.32, 4.737, 18.225], [6.767, 4.003, 11.794], [4.978, 1.636, 15.307], [3.124, -0.256, 15.898], [6.048, 2.542, 15.203], [3.553, 6.469, 16.537], [2.738, 3.758, 19.322], [3.37, 10.077, 12.904], [9.101, 8.438, 18.219], [0.925, 4.004, 15.671], [2.064, 0.068, 17.784], [2.228, 5.011, 19.059], [6.298, 9.048, 15.781], [5.391, 0.308, 14.964], [2.067, 9.848, 13.309], [7.72, 9.568, 14.183], [6.121, 8.809, 17.915], [10.273, 3.581, 19.812], [3.726, 1.793, 15.668], [9.956, -0.306, 14.015], [3.868, 3.651, 20.101]]}, "run_times": ["melt and quench of 2 cells with the learned potential PET-MAD, 64 runs (164 atoms): 3,859 to 5,714 s each on 4 vCPUs (AMD EPYC, Intel Xeon).", "r²SCAN relaxation, 127 runs (164 atoms): 118 to 786 s each on 16 vCPUs (AMD EPYC, Intel Xeon).", "HSE06 single point, 4 runs (164 atoms): 453 to 815 s each on 16 vCPUs (AMD EPYC, Intel Xeon)."]}